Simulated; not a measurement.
{"material": "amorphous Al₀.₅Hf₀.₅O₁.₅N₀.₁₇ on 4H-SiC", "family": "amorphous insulators on GaN and silicon carbide", "design": {"channel": "4H-SiC", "host": "Al", "guest": "Hf", "share": 0.5, "nitrogen": 0.1}, "what": "one cell of amorphous Al₀.₅Hf₀.₅O₁.₅N₀.₁₇", "formula": "Al21Hf21N7O63", "method": "Quenched from the melt with the learned potential PET-MAD, which also gave the vibrations, and relaxed with its cell in r²SCAN (our DFT code). The gap with vibrations is from one snapshot, so its difference from the gap at rest is noisy. A gap is at Γ. It passes over one filled level for every 20 anions, and up to as many empty ones that are spread over fewer than ten atoms. The optical permittivity is from r²SCAN in VASP.", "check_against_measurements": {"summary": "Barriers for holes were compared with 18 photoemission values from three groups, mostly of simple oxides on GaN. A change of insulator within one group's values was 0.63 eV off, against 1.03 eV for predicting no change, but among the metal oxides alone it was hardly better than predicting no change. Barriers for electrons failed the same check (1.6 eV off, no better than no change), and oxynitrides, the interface's own dipole and the other properties are unchecked.", "properties": {"barrier for holes": {"bar": "missed, with an error in a change of 0.63 eV, where 0.5 was allowed and predicting no change gives 1.03", "least_change_taken_as_resolved": "0.65 eV"}}, "failed": {"barrier for electrons": "an error in a change of 1.63 eV, against a bar of 0.50 and 1.60 for predicting no change"}}, "known_limit": "Against 12 measured cases on GaN and SiC, ten of this method's conduction edges were within about 0.8 eV, as often high as low. MgO's was about 3 eV too low, and that of an oxide of Al and Ti 1.5 eV too high. So a change in the barrier for electrons between insulators was no better than predicting none.", "caveats": ["By our own rule, a cell is partly crystallised if its cations' strongest Bragg peak is over half a perfect crystal's. Glassy ones have 0.15 to 0.4 of it, and some lie between.", "The hybrid's gaps of these glasses can miss those of real films by about 2 eV either way. Silica's is 9.9 eV against a measured 8.9 (Afanas'ev and Stesmans, 2000), and MgO's barriers on GaN are 2.3 eV for holes and 0.1 for electrons, against a measured 1.2 and 2.8 (Supardan and colleagues, 2019)."], "quench_ps": 14.1, "partly_crystallised": false, "density_g_cm3": 6.495, "optical_permittivity_zz": 3.667, "gap_ev": {"r2scan": 3.936, "hse06": 4.863, "dielectric_dependent_pbe0": 5.809, "dielectric_dependent_pbe0_with_vibrations": 5.652}, "cations": {"Al": {"anions_around": 4.429, "median_bond_angstrom": 1.819}, "Hf": {"anions_around": 6.19, "median_bond_angstrom": 2.114}}, "largest_force_left_ev_angstrom": 0.044, "structure_from_learned_potential": {"lattice_angstrom": [[11.166, 0.0, 0.0], [0.0, 11.166, 0.0], [0.0, 0.0, 11.166]], "sites_fractional": [["O", 0.5892, 0.1021, 0.4481], ["O", 0.0899, 0.6547, 0.338], ["O", 0.1974, 0.2904, 0.9423], ["O", 0.2884, 0.7233, 0.247], ["Al", 0.3923, 0.7768, 0.3648], ["Al", 0.7038, 0.503, 0.6901], ["Al", 0.1496, 0.0772, 0.1583], ["Hf", 0.3677, 0.5666, 0.8805], ["O", 0.0907, 0.7328, 0.1], ["O", 0.0555, 0.882, 0.4561], ["N", 0.3061, 0.5575, 0.5131], ["Hf", 0.4828, 0.5596, 0.5369], ["O", 0.9971, 0.1032, 0.1309], ["O", 0.0511, 0.0943, 0.889], ["O", 0.9071, 0.1042, 0.3599], ["Hf", 0.1035, 0.4394, 0.9232], ["Al", 0.4907, 0.3845, 0.0071], ["O", 0.8611, 0.6809, 0.0591], ["N", 0.1934, 0.9446, 0.2496], ["Al", 0.0821, 0.2856, 0.6437], ["O", 0.0369, 0.9578, 0.6781], ["Al", 0.8357, 0.4811, 0.4569], ["O", 0.265, 0.065, 0.5042], ["Al", 0.8362, 0.1568, 0.6745], ["O", 0.4125, 0.8605, 0.1145], ["O", 0.2019, 0.1944, 0.6964], ["Al", 0.3435, 0.3078, 0.2533], ["O", 0.89, 0.2944, 0.2512], ["O", 0.52, 0.5407, 0.9952], ["O", 0.5194, 0.6904, 0.4066], ["O", 0.8017, 0.1768, 0.0428], ["O", 0.2821, 0.9625, 0.7703], ["O", 0.7973, 0.0454, 0.5703], ["Al", 0.8546, 0.1467, 0.2062], ["O", 0.2034, 0.7626, 0.6834], ["O", 0.6994, 0.1222, 0.2413], ["N", 0.024, 0.5073, 0.1474], ["O", 0.599, 0.0749, 0.7364], ["O", 0.8507, 0.0675, 0.8061], ["Hf", 0.5686, 0.2891, 0.4776], ["Hf", 0.2313, 0.1384, 0.8698], ["Hf", 0.5347, 0.2606, 0.7687], ["O", 0.6572, 0.7458, 0.9145], ["Hf", 0.724, 0.9484, 0.8564], ["O", 0.2486, 0.4383, 0.2841], ["N", 0.4174, 0.636, 0.7206], ["O", 0.6295, 0.6856, 0.1537], ["O", 0.4764, 0.0776, 0.2139], ["Hf", 0.6271, 0.9742, 0.5745], ["O", 0.7647, 0.4372, 0.0756], ["Hf", 0.1885, 0.5722, 0.1744], ["Al", 0.9026, 0.263, 0.4191], ["Hf", 0.5548, 0.7549, 0.7468], ["O", 0.2702, 0.8163, 0.4573], ["O", 0.7555, 0.3324, 0.458], ["O", 0.7118, 0.8716, 0.4498], ["O", 0.8803, 0.8643, 0.9015], ["Hf", 0.9345, 0.6603, 0.229], ["Al", 0.2301, 0.8195, 0.8246], ["O", 0.2502, 0.5126, 0.021], ["Hf", 0.7007, 0.5971, 0.0138], ["Hf", 0.1519, 0.4894, 0.444], ["O", 0.4141, 0.1387, 0.8456], ["Al", 0.9583, 0.1677, 0.9909], ["O", 0.3846, 0.236, 0.396], ["O", 0.8446, 0.5143, 0.6188], ["O", 0.9764, 0.4095, 0.4349], ["Hf", 0.5897, 0.1665, 0.1051], ["O", 0.639, 0.0081, 0.0102], ["N", 0.4665, 0.3067, 0.143], ["O", 0.4303, 0.3854, 0.8561], ["Hf", 0.183, 0.92, 0.5899], ["Al", 0.9811, 0.5361, 0.7061], ["O", 0.5203, 0.4379, 0.4104], ["O", 0.7036, 0.8611, 0.7032], ["Al", 0.9123, 0.3936, 0.132], ["O", 0.0269, 0.3885, 0.7501], ["O", 0.4435, 0.2346, 0.6136], ["O", 0.18, 0.3249, 0.5216], ["Al", 0.4467, 0.996, 0.7759], ["Al", 0.2972, 0.2171, 0.5494], ["Hf", 0.7821, 0.3338, 0.9173], ["Al", 0.2408, 0.6102, 0.6552], ["Al", 0.59, 0.0131, 0.3093], ["Al", 0.1558, 0.8075, 0.3466], ["O", 0.4774, 0.8938, 0.6452], ["O", 0.2162, 0.5228, 0.7913], ["O", 0.9913, 0.6052, 0.8536], ["Hf", 0.5712, 0.845, 0.0634], ["Al", 0.9791, 0.7366, 0.9562], ["O", 0.6068, 0.2787, 0.9493], ["O", 0.9507, 0.221, 0.5824], ["Hf", 0.8887, 0.9436, 0.4348], ["N", 0.9558, 0.331, 0.9784], ["N", 0.8041, 0.596, 0.3449], ["O", 0.0858, 0.5743, 0.5963], ["O", 0.4605, 0.9217, 0.3712], ["Al", 0.9903, 0.9601, 0.827], ["O", 0.5086, 0.8896, 0.8734], ["O", 0.6453, 0.8905, 0.2251], ["O", 0.2268, 0.024, 0.0261], ["O", 0.3053, 0.7394, 0.9354], ["Hf", 0.2406, 0.8494, 0.0867], ["O", 0.5854, 0.4048, 0.6373], ["O", 0.878, 0.8272, 0.2944], ["Hf", 0.3317, 0.0501, 0.3323], ["Hf", 0.6833, 0.7354, 0.3251], ["O", 0.6368, 0.6338, 0.6336], ["O", 0.0956, 0.8474, 0.9002], ["O", 0.743, 0.2697, 0.7468], ["O", 0.2407, 0.1833, 0.2279], ["O", 0.7297, 0.4972, 0.8463]]}, "structure_after_r2scan": {"lattice_angstrom": [[11.146, 0.067, 0.051], [0.067, 11.199, -0.094], [0.051, -0.094, 11.105]], "sites_fractional": [["O", 0.5899, 0.1011, 0.4497], ["O", 0.0903, 0.6527, 0.3365], ["O", 0.1958, 0.2923, 0.946], ["O", 0.2877, 0.723, 0.2453], ["Al", 0.3936, 0.7786, 0.3606], ["Al", 0.703, 0.5019, 0.6882], ["Al", 0.1476, 0.0764, 0.1605], ["Hf", 0.3689, 0.5663, 0.8791], ["O", 0.0899, 0.7342, 0.1001], ["O", 0.0556, 0.8808, 0.4562], ["N", 0.3058, 0.5532, 0.5156], ["Hf", 0.4824, 0.5591, 0.5343], ["O", 0.9953, 0.1016, 0.1301], ["O", 0.0521, 0.0924, 0.8892], ["O", 0.9072, 0.1048, 0.36], ["Hf", 0.1014, 0.442, 0.9293], ["Al", 0.4884, 0.3849, 0.0079], ["O", 0.8593, 0.6835, 0.0587], ["N", 0.1924, 0.9457, 0.2519], ["Al", 0.0816, 0.2856, 0.6458], ["O", 0.0355, 0.9567, 0.6771], ["Al", 0.836, 0.4828, 0.4552], ["O", 0.2663, 0.0638, 0.5054], ["Al", 0.8378, 0.1557, 0.6737], ["O", 0.4126, 0.8598, 0.1194], ["O", 0.2015, 0.1947, 0.6984], ["Al", 0.3417, 0.3055, 0.2542], ["O", 0.8917, 0.2955, 0.2507], ["O", 0.5207, 0.5391, 0.9952], ["O", 0.5185, 0.6902, 0.4046], ["O", 0.7994, 0.1789, 0.0443], ["O", 0.2819, 0.9628, 0.7713], ["O", 0.7968, 0.0442, 0.5707], ["Al", 0.8538, 0.1482, 0.207], ["O", 0.2044, 0.7629, 0.6829], ["O", 0.6989, 0.1259, 0.2441], ["N", 0.0277, 0.5062, 0.1353], ["O", 0.5985, 0.0729, 0.7377], ["O", 0.8508, 0.0692, 0.8068], ["Hf", 0.5698, 0.2892, 0.4769], ["Hf", 0.2307, 0.1399, 0.8726], ["Hf", 0.5348, 0.2595, 0.7686], ["O", 0.6556, 0.744, 0.9138], ["Hf", 0.7239, 0.9513, 0.8549], ["O", 0.247, 0.4371, 0.284], ["N", 0.4188, 0.6356, 0.7201], ["O", 0.6255, 0.687, 0.1534], ["O", 0.4784, 0.0786, 0.2132], ["Hf", 0.6265, 0.9724, 0.5737], ["O", 0.7656, 0.4394, 0.0755], ["Hf", 0.1915, 0.5709, 0.1754], ["Al", 0.9038, 0.2638, 0.4193], ["Hf", 0.5557, 0.7547, 0.7465], ["O", 0.2715, 0.815, 0.4561], ["O", 0.7562, 0.3343, 0.4574], ["O", 0.7147, 0.8688, 0.45], ["O", 0.8794, 0.8662, 0.902], ["Hf", 0.9361, 0.662, 0.2267], ["Al", 0.2309, 0.8209, 0.8246], ["O", 0.2547, 0.5133, 0.0214], ["Hf", 0.7001, 0.5971, 0.0135], ["Hf", 0.1523, 0.4872, 0.4465], ["O", 0.4137, 0.1391, 0.847], ["Al", 0.9561, 0.1663, 0.9906], ["O", 0.383, 0.234, 0.3965], ["O", 0.8451, 0.5146, 0.6185], ["O", 0.9773, 0.4096, 0.4342], ["Hf", 0.592, 0.1683, 0.1051], ["O", 0.6386, 0.0086, 0.011], ["N", 0.4641, 0.3059, 0.1426], ["O", 0.4294, 0.3844, 0.8561], ["Hf", 0.1844, 0.9194, 0.5901], ["Al", 0.9796, 0.5368, 0.7083], ["O", 0.5193, 0.4347, 0.4075], ["O", 0.7041, 0.8596, 0.7025], ["Al", 0.9128, 0.3938, 0.1315], ["O", 0.0253, 0.3903, 0.7522], ["O", 0.4432, 0.2348, 0.6139], ["O", 0.1803, 0.3241, 0.5238], ["Al", 0.4459, 0.9958, 0.7771], ["Al", 0.2975, 0.2155, 0.5515], ["Hf", 0.7823, 0.3345, 0.9161], ["Al", 0.2398, 0.6093, 0.6578], ["Al", 0.591, 0.015, 0.308], ["Al", 0.1565, 0.8063, 0.3459], ["O", 0.4773, 0.8929, 0.6453], ["O", 0.2166, 0.5231, 0.7932], ["O", 0.9894, 0.6074, 0.8554], ["Hf", 0.571, 0.8468, 0.0633], ["Al", 0.9784, 0.7392, 0.9572], ["O", 0.6072, 0.2799, 0.9497], ["O", 0.9515, 0.2209, 0.5821], ["Hf", 0.8897, 0.944, 0.4333], ["N", 0.955, 0.3284, 0.9771], ["N", 0.8052, 0.5962, 0.3411], ["O", 0.0853, 0.5746, 0.599], ["O", 0.4616, 0.9223, 0.3707], ["Al", 0.9902, 0.9591, 0.8272], ["O", 0.508, 0.8909, 0.8743], ["O", 0.6496, 0.8916, 0.2247], ["O", 0.2277, 0.0236, 0.0275], ["O", 0.3067, 0.7414, 0.935], ["Hf", 0.2407, 0.8494, 0.0868], ["O", 0.5851, 0.404, 0.6363], ["O", 0.8813, 0.8276, 0.291], ["Hf", 0.3322, 0.0513, 0.3316], ["Hf", 0.6816, 0.7348, 0.3237], ["O", 0.637, 0.6322, 0.6296], ["O", 0.0947, 0.8476, 0.9001], ["O", 0.741, 0.2679, 0.7445], ["O", 0.238, 0.183, 0.2297], ["O", 0.7295, 0.4966, 0.8448]]}, "run_times": ["r²SCAN and HSE06 on the channel's crystal in our DFT code (8 atoms): 8 s on 16 vCPUs (Intel Xeon).", "melt, quench and vibrations of the glass with PET-MAD, 6 runs (112 atoms): 1,191 to 1,265 s each on 4 vCPUs (Intel Xeon).", "r²SCAN relaxation of the glass in our DFT code, 6 runs (112 atoms): 150 to 450 s each on 16 vCPUs (AMD EPYC).", "levels of the glass in our DFT code, once with HSE06 and twice with dielectric-dependent PBE0, 6 runs (112 atoms): 351 to 1,227 s each on 16 vCPUs (AMD EPYC, Intel Xeon).", "melt and quench of the insulator on the channel with PET-MAD, 10 runs (286 atoms): 765 to 1,638 s each on 16 vCPUs (AMD EPYC, Intel Xeon).", "r²SCAN relaxation of the stack in our DFT code, 10 runs (382 atoms): 304 to 723 s each on 16 vCPUs (Intel Xeon)."]}